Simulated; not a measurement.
{"material": "amorphous SiO₂/largely crystalline HfO₂ with an oxide layer of 75% Ti and 25% Ga", "family": "dipole layers between amorphous silica and largely crystalline hafnia", "design": {"dopant": "Ga", "codopant": "Ti", "share": 75}, "added_cations_1e14_per_cm2": {"Ga": 1.81, "Ti": 5.44}, "method": "Learned potentials made this structure. NEP89 quenched the two films, and PET-MAD relaxed them, and then, with every mass set to 25 u, melted the middle of the stack at 5000 K, held it at 3200 K for 4.5 ps, cooled it to 1400 K in 9 ps and then to 100 K, and relaxed it. r²SCAN at 500 eV (PAW, Γ point, dipole correction) then relaxed it for up to 12 steps, towards 0.12 eV/Å. Atoms tagged 0 stayed where the potentials put them, and those tagged 2 moved as one body. The undoped stacks' and crystalline oxides' values were calculated beforehand in the DFT code, with the same PAW files. A threshold shift is the vacuum step of a blank, which is the same stack with a layer of HfO₂, less this stack's.", "check_against_measurements": "This method missed its check: for six elements, differences between mean shifts were 0.32 V off, where 0.25 was allowed and predicting no change gives 0.44. That supports a large change's direction, and not its size. The other quantities are unchecked. No measured shift was compared for Ga. Measured with Ti alone, in other stacks: about +0.25 V for 1 nm of its oxide (Maeng et al., Applied Physics Letters 96, 082905, 2010).", "limits": "There is no silicon channel, gate metal or fixed charge, and the layer was put at the interface by hand. The potentials have no explicit long-range electrostatics. PET-MAD's energies favour large dipoles more than r²SCAN's do, so it probably exaggerates differences between layers. The slab's free faces can set its gap. The melt's height is fixed by an assumed volume for each oxide, which the added thickness mostly repeats.", "note": "This is one small glass. Its step scatters from glass to glass by 0.6 to 1.2 V, depending on the layer, so only the mean of many is a prediction. A state's shares are as the DFT code divides it among the atoms, and another division would give other shares.", "zero_of_the_shifts": "The blank only adds HfO₂ to HfO₂, which should shift nothing, yet its vacuum step lies 0.26 ± 0.05 V from that of the stack with no layer, for an unknown cause. So the zero of these shifts is unsure by about that much, and those from the blank were mostly more negative than the measured ones.", "threshold_shift_of_all_cells_V": {"mean": 0.003, "standard_error": 0.065, "cells": 126, "mean_from_the_stack_with_no_layer": 0.259}, "r2SCAN": {"vacuum_step_hafnia_less_silica_eV": 0.384, "slab_gap_eV": 2.974, "highest_filled_state_shares": {"O": 0.95, "Si": 0.0, "Hf": 0.04, "Ti": 0.0, "Ga": 0.0}, "lowest_empty_state_shares": {"O": 0.53, "Si": 0.46, "Hf": 0.0, "Ti": 0.0, "Ga": 0.0}, "threshold_shift_V": -1.268, "largest_force_left_eV_per_angstrom": 0.088, "dopants": {"Ga": {"effective_coordination_number": 3.8, "oxygen_bond_angstrom": 1.838, "share_of_its_oxygens_on_Si": 0.38, "share_of_its_oxygens_on_Hf": 0.62}, "Ti": {"effective_coordination_number": 3.97, "oxygen_bond_angstrom": 1.821, "share_of_its_oxygens_on_Si": 0.38, "share_of_its_oxygens_on_Hf": 0.5}}, "Si_O_Si_bridges": 41, "oxygens_on_one_Si": 13, "O_O_bonds": 0}, "structure_from_the_learned_potentials": {"cell_angstrom": [10.5, 10.5, 29.0], "elements": "O Si O O O O Si O O O Si O O Si O O Si Si Si O O Si O O O Si Si O Si O O O Si O O Si Si O O Si O Si O Si O O O O Si Si O O Si O O Si O O Si O O O O O O O Si O O O Si O O O Hf O O O O O Hf O O Hf O O Hf O O O Hf O O O Hf O O O Hf O Hf O O O O O O O O O O O Hf O O Hf Hf Hf O O Hf O O Hf Hf Hf Hf Hf Hf Hf O O O Hf Hf Hf O O O O O O Hf O Ti Ti Ga O Ti O O O Ti Ti O O O O Ga O O O O O Ti O O", "tags": "01001000101100110111010010110011010010011000100000010010000101110110111111221222111211221221211221211122211212222211212222212122211111112111121211111111111111111111111", "positions_angstrom": [[7.891, 5.193, 6.373], [9.382, 3.376, 12.814], [6.822, 0.282, 8.103], [1.609, 0.13, 8.054], [4.163, 2.46, 9.848], [0.536, 1.276, 5.932], [8.693, 3.921, 7.037], [8.406, 7.182, 8.074], [1.921, 2.629, 12.3], [0.491, 7.145, 7.967], [8.214, 3.736, 10.026], [7.954, 2.128, 9.812], [2.058, 3.404, 5.423], [9.74, 7.282, 9.013], [10.394, 6.317, 10.147], [6.895, 9.112, 10.141], [4.563, 2.6, 8.312], [1.222, 8.81, 13.225], [1.271, 6.515, 10.974], [6.841, 4.578, 10.286], [5.439, 8.671, 7.806], [7.601, 3.91, 15.298], [3.94, 5.146, 5.284], [1.858, 6.798, 5.694], [1.755, 5.063, 11.402], [4.308, 0.776, 5.983], [6.475, 6.009, 10.898], [2.857, 6.201, 16.071], [6.03, 9.64, 8.957], [7.02, 7.79, 5.9], [4.113, 0.853, 12.038], [2.264, 1.014, 10.14], [7.302, 1.797, 8.369], [9.482, 8.68, 9.789], [4.41, 7.724, 5.539], [0.564, 7.515, 6.37], [8.221, 8.522, 10.813], [9.622, 7.086, 5.742], [4.414, 2.258, 5.234], [1.646, 4.174, 12.776], [8.047, 0.279, 14.432], [1.221, 1.483, 8.856], [6.127, 2.892, 8.41], [3.434, 6.524, 6.02], [5.92, 6.051, 12.37], [3.928, 3.719, 7.357], [5.436, 10.142, 5.626], [4.317, 1.161, 7.575], [8.194, 6.815, 6.494], [3.628, 3.622, 5.768], [8.135, 2.38, 7.085], [1.1, 7.603, 12.114], [0.884, 2.815, 6.352], [3.536, 6.479, 7.63], [0.002, 1.624, 9.864], [1.424, 10.497, 6.432], [8.848, 4.271, 8.598], [2.868, 0.084, 5.695], [5.616, 8.594, 6.19], [9.092, 3.989, 11.331], [0.703, 9.109, 6.113], [7.81, 6.935, 10.823], [2.631, 4.811, 13.818], [4.714, 10.278, 9.718], [10.112, 3.799, 6.264], [2.554, 7.053, 10.002], [3.822, 6.713, 9.162], [1.507, 2.741, 7.869], [5.223, 6.519, 9.819], [8.556, 9.2, 12.182], [3.876, 0.963, 10.487], [1.266, 3.884, 16.921], [4.646, 6.117, 18.025], [1.295, 6.049, 18.19], [10.087, 0.649, 22.236], [8.34, 10.033, 21.949], [10.186, 0.981, 20.187], [6.588, 9.711, 23.761], [8.338, 7.31, 21.757], [8.335, 2.06, 21.75], [4.245, 4.823, 14.958], [0.132, 4.242, 13.371], [10.392, 3.485, 19.196], [4.836, 8.564, 23.338], [10.166, 6.47, 20.167], [4.015, 3.771, 16.575], [1.336, 8.566, 23.342], [1.336, 4.787, 21.952], [6.577, 8.325, 19.022], [4.836, 10.034, 21.947], [8.336, 3.311, 23.336], [9.262, 6.899, 17.577], [8.337, 4.785, 21.95], [7.753, 7.735, 14.443], [8.25, 6.87, 19.526], [3.088, 2.018, 23.705], [3.091, 7.27, 23.714], [2.449, 1.802, 14.868], [6.587, 5.898, 22.241], [1.607, 1.117, 17.795], [8.503, 1.104, 16.155], [6.772, 0.031, 16.969], [4.834, 4.786, 21.95], [6.583, 7.27, 23.709], [6.586, 2.019, 23.704], [3.028, 0.816, 20.083], [4.487, 1.109, 17.911], [4.833, 7.311, 21.754], [8.407, 1.549, 18.266], [4.834, 2.06, 21.75], [10.083, 2.017, 23.708], [1.336, 10.035, 21.949], [3.086, 0.649, 22.235], [1.333, 7.313, 21.759], [2.531, 8.571, 14.115], [8.333, 2.926, 19.679], [8.338, 8.563, 23.34], [1.562, 7.325, 19.696], [3.085, 9.712, 23.762], [1.333, 2.062, 21.752], [4.835, 3.311, 23.336], [10.088, 9.71, 23.765], [10.084, 7.268, 23.718], [1.23, 2.058, 19.64], [10.086, 5.901, 22.244], [10.077, 4.929, 17.698], [1.335, 3.313, 23.338], [6.588, 0.648, 22.234], [3.085, 5.901, 22.242], [7.434, 10.167, 18.784], [3.088, 6.064, 20.113], [3.08, 3.364, 19.288], [6.376, 3.25, 19.529], [3.044, 4.941, 17.904], [4.937, 7.219, 19.57], [4.738, 2.219, 19.628], [6.586, 4.459, 23.763], [9.054, 8.912, 19.192], [6.939, 2.544, 15.963], [6.528, 6.078, 20.219], [9.265, 9.759, 16.602], [10.086, 4.458, 23.766], [2.989, 10.097, 18.278], [3.084, 4.459, 23.765], [3.447, 7.788, 15.49], [3.927, 1.677, 13.72], [6.493, 6.597, 14.021], [4.828, 6.936, 14.675], [1.388, 2.201, 16.226], [6.46, 5.045, 15.09], [8.125, 3.525, 13.795], [6.404, 0.664, 20.11], [9.986, 8.585, 17.659], [0.793, 1.298, 11.65], [4.741, 3.233, 13.8], [10.467, 8.788, 14.23], [3.702, 9.055, 16.767], [1.214, 10.205, 12.381], [5.501, 1.229, 16.363], [10.245, 1.863, 15.683], [8.859, 4.341, 16.204], [1.199, 8.868, 18.294], [9.828, 1.839, 12.561], [3.361, 8.59, 19.577], [8.689, 9.182, 14.006], [8.412, 4.862, 18.919], [4.891, 0.657, 14.8]]}, "structure_after_r2SCAN": {"cell_angstrom": [10.5, 10.5, 29.0], "elements": "O Si O O O O Si O O O Si O O Si O O Si Si Si O O Si O O O Si Si O Si O O O Si O O Si Si O O Si O Si O Si O O O O Si Si O O Si O O Si O O Si O O O O O O O Si O O O Si O O O Hf O O O O O Hf O O Hf O O Hf O O O Hf O O O Hf O O O Hf O Hf O O O O O O O O O O O Hf O O Hf Hf Hf O O Hf O O Hf Hf Hf Hf Hf Hf Hf O O O Hf Hf Hf O O O O O O Hf O Ti Ti Ga O Ti O O O Ti Ti O O O O Ga O O O O O Ti O O", "tags": "01001000101100110111010010110011010010011000100000010010000101110110111111221222111211221221211221211122211212222211212222212122211111112111121211111111111111111111111", "positions_angstrom": [[7.891, 5.193, 6.373], [9.294, 3.185, 12.87], [6.822, 0.282, 8.103], [1.609, 0.13, 8.054], [4.161, 2.471, 9.852], [0.536, 1.276, 5.932], [8.693, 3.921, 7.037], [8.406, 7.182, 8.074], [1.852, 2.452, 12.388], [0.491, 7.145, 7.967], [8.235, 3.712, 10.048], [7.966, 2.112, 9.799], [2.058, 3.404, 5.423], [9.74, 7.282, 9.013], [10.311, 6.214, 10.091], [6.902, 9.08, 10.115], [4.563, 2.6, 8.312], [1.173, 8.652, 13.178], [1.157, 6.302, 10.984], [6.851, 4.527, 10.313], [5.439, 8.671, 7.806], [7.443, 3.649, 15.338], [3.94, 5.146, 5.284], [1.858, 6.798, 5.694], [1.507, 4.821, 11.432], [4.308, 0.776, 5.983], [6.424, 5.931, 10.951], [2.668, 6.056, 16.105], [6.03, 9.64, 8.957], [7.02, 7.79, 5.9], [4.074, 0.827, 12.063], [2.27, 1.026, 10.127], [7.302, 1.797, 8.369], [9.469, 8.624, 9.864], [4.41, 7.724, 5.539], [0.564, 7.515, 6.37], [8.173, 8.459, 10.859], [9.622, 7.086, 5.742], [4.414, 2.258, 5.234], [1.534, 4.0, 12.849], [7.879, 0.041, 14.514], [1.221, 1.483, 8.856], [6.127, 2.892, 8.41], [3.434, 6.524, 6.02], [5.83, 5.941, 12.409], [3.928, 3.719, 7.357], [5.436, 10.142, 5.626], [4.317, 1.161, 7.575], [8.194, 6.815, 6.494], [3.628, 3.622, 5.768], [8.135, 2.38, 7.085], [1.027, 7.42, 12.096], [0.884, 2.815, 6.352], [3.536, 6.479, 7.63], [-0.012, 1.582, 9.848], [1.424, 10.497, 6.432], [8.848, 4.271, 8.598], [2.868, 0.084, 5.695], [5.616, 8.594, 6.19], [9.064, 3.887, 11.402], [0.703, 9.109, 6.113], [7.73, 6.888, 10.87], [2.559, 4.712, 13.798], [4.735, 10.309, 9.729], [10.112, 3.799, 6.264], [2.487, 6.73, 10.03], [3.774, 6.534, 9.189], [1.507, 2.741, 7.869], [5.185, 6.413, 9.841], [8.463, 9.122, 12.241], [3.876, 0.973, 10.514], [1.05, 3.727, 16.966], [4.367, 5.913, 18.16], [1.06, 5.874, 18.311], [9.837, 0.495, 22.405], [8.09, 9.879, 22.118], [9.883, 0.935, 20.345], [6.338, 9.557, 23.93], [8.088, 7.156, 21.926], [8.085, 1.906, 21.919], [4.092, 4.66, 15.066], [0.042, 4.006, 13.497], [10.213, 3.273, 19.228], [4.586, 8.41, 23.507], [9.919, 6.322, 20.321], [3.791, 3.608, 16.663], [1.086, 8.412, 23.511], [1.086, 4.633, 22.121], [6.284, 8.083, 19.134], [4.586, 9.88, 22.116], [8.086, 3.157, 23.505], [9.02, 6.706, 17.728], [8.087, 4.631, 22.118], [7.719, 7.48, 14.435], [8.0, 6.645, 19.667], [2.838, 1.864, 23.874], [2.841, 7.116, 23.883], [2.201, 1.642, 14.955], [6.337, 5.744, 22.41], [1.396, 0.947, 17.938], [8.317, 0.798, 16.282], [6.566, -0.271, 17.03], [4.584, 4.632, 22.119], [6.333, 7.116, 23.878], [6.336, 1.865, 23.872], [2.793, 0.634, 20.23], [4.329, 0.867, 18.053], [4.583, 7.157, 21.923], [8.154, 1.248, 18.376], [4.584, 1.906, 21.918], [9.833, 1.863, 23.877], [1.086, 9.881, 22.118], [2.836, 0.495, 22.404], [1.083, 7.159, 21.928], [2.492, 8.406, 14.056], [8.203, 2.635, 19.807], [8.088, 8.409, 23.509], [1.32, 7.124, 19.852], [2.835, 9.558, 23.931], [1.083, 1.908, 21.921], [4.585, 3.157, 23.504], [9.838, 9.556, 23.934], [9.834, 7.114, 23.887], [1.034, 1.876, 19.794], [9.836, 5.747, 22.412], [9.835, 4.745, 17.786], [1.085, 3.159, 23.507], [6.338, 0.494, 22.403], [2.835, 5.747, 22.411], [7.066, 9.932, 18.921], [2.833, 5.879, 20.29], [2.88, 3.172, 19.393], [6.227, 2.97, 19.674], [2.79, 4.728, 18.002], [4.675, 6.975, 19.735], [4.552, 2.013, 19.78], [6.336, 4.305, 23.932], [8.73, 8.774, 19.283], [6.781, 2.28, 16.002], [6.286, 5.868, 20.376], [9.202, 9.465, 16.546], [9.836, 4.304, 23.934], [2.749, 9.898, 18.41], [2.834, 4.305, 23.934], [3.284, 7.628, 15.533], [3.704, 1.491, 13.814], [6.375, 6.401, 14.106], [4.74, 6.763, 14.83], [1.161, 2.016, 16.345], [6.301, 4.79, 15.097], [8.022, 3.29, 13.839], [6.108, 0.432, 20.281], [9.739, 8.4, 17.822], [0.743, 1.156, 11.639], [4.546, 3.009, 13.966], [10.418, 8.683, 14.171], [3.38, 8.886, 16.846], [1.206, 10.028, 12.282], [5.304, 0.964, 16.458], [10.002, 1.691, 15.832], [8.642, 4.155, 16.282], [0.927, 8.708, 18.514], [9.761, 1.662, 12.538], [3.138, 8.388, 19.683], [8.607, 8.988, 14.074], [8.227, 4.639, 19.073], [4.62, 0.428, 14.911]]}, "run_times": ["melt and quench of 2 cells with the learned potential PET-MAD, 64 runs (167 atoms): 2,525 to 5,817 s each on 4 vCPUs (AMD EPYC, Intel Xeon).", "r²SCAN relaxation, 128 runs (167 atoms): 104 to 1,191 s each on 16 vCPUs (AMD EPYC, Intel Xeon).", "HSE06 single point, 4 runs (167 atoms): 773 to 1,158 s each on 16 vCPUs (Intel Xeon)."]}